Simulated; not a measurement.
{"material": "amorphous La₀.₈Ta₀.₂O₁.₇ on Si", "family": "amorphous insulators on silicon, germanium and other cubic channels", "design": {"channel": "Si", "host": "La", "guest": "Ta", "share": 0.2, "nitrogen": 0}, "what": "one periodic stack of amorphous La₀.₈Ta₀.₂O₁.₇ and Si(001), with two interfaces", "formula": "La32Ta8O84Si88", "method": "A stack is periodic, with two abrupt interfaces on Si(001), and has no native oxide, interlayer, hydrogen or fixed charge. The insulator has just enough extra anions to take the electrons of the faces' cut bonds. The insulator was melted and quenched between the faces by the learned potential PET-MAD, with every mass set to 25 u, under restraints that keep the channel whole, its back bonds free of anions, the anions apart and the film unpolarised. Then r²SCAN relaxed it for up to about eight steps at one k-point, with the channel's inner planes held, and lined up the two sides by the potentials at their atoms. The insulator's edges are medians over 6 cells of the glass alone, which PET-MAD quenched and r²SCAN relaxed. They are from PBE0 with 1/ε∞ of exact exchange, in one snapshot of PET-MAD's zero-point and 300 K vibrations. The channel's edges are HSE06's at r²SCAN's lattice, with the valence edge raised as spin–orbit coupling raises r²SCAN's. The code is our DFT code, but for the channel's lattice and spin–orbit shift and the glass's ε∞, which are VASP's.", "check_against_measurements": {"summary": "This method failed its check, against internal photoemission from one group on 12 channels and photoemission from seven groups on silicon. Between channels, a change in the insulator's conduction edge over the channel's valence edge was 0.68 eV off (root mean square), where 0.5 was allowed and predicting no change gives 0.70. A change of insulator was 0.69 eV off for electrons, against 0.64, and 0.87 for holes, against 0.92. Without silica, both were about twice as far off as predicting no change. Against internal photoemission, the conduction edges of insulators other than silica lay 0.5 eV too low on silicon, on average, and 0.5 eV too high on germanium. Barriers for holes were 0.7 eV too high on average, and Al₂O₃'s and HfO₂'s on silicon 0.9 to 2.3 eV too high. Nine of the alloy channels weren't compared, SiGe among them. The channel's gap, which the barrier for electrons subtracts, is unchecked, as are the density, the permittivity and the bonds.", "properties": {}}, "caveats": ["The potential feels no long-range field, and it sets where the ions near the interface end up, and so the interface's dipole. Melting eight pairs again in r²SCAN moved their mean barriers by up to 0.7 eV, and the standard errors leave that out.", "A stack has a gap if r²SCAN gives it over 0.3 eV at its one k-point. The others are averaged in, and the mean is unsound if they are the majority.", "By our own rule, a cell is partly crystallised if its cations' strongest Bragg peak is over half a perfect crystal's. Glassy ones have 0.15 to 0.4 of it, and some lie between.", "The hybrid's gaps of these glasses can miss those of real films by about 2 eV either way. Silica's is 9.9 eV against a measured 8.9 (Afanas'ev and Stesmans, 2000)."], "against_photoemission": "This very pair wasn't compared. In the check's AlLaO₃ on Si, the insulator's conduction edge over the channel's valence edge is within 0.1 eV of one group's measured value, and the barrier for holes is 0.36 eV above what follows from that group's gap of the insulator. In the check's LaLuO₃ on Si, the insulator's conduction edge over the channel's valence edge is 0.12 eV below one group's measured value, and the barrier for holes is 0.21 eV above what follows from that group's gap of the insulator. In the check's LaScO₃ on Si, the insulator's conduction edge over the channel's valence edge is 0.18 eV below one group's measured value, and the barrier for holes is within 0.1 eV of what follows from that group's gap of the insulator. This design may miss by another amount.", "this_stack": {"electron_barrier_ev": 1.546, "hole_barrier_ev": 2.825, "r2scan_gap_at_one_k_point_ev": 1.206}, "mean_of_all_stacks": {"electron_barrier_ev": 2.065, "hole_barrier_ev": 2.306, "percent_with_a_gap": 90.0}, "partly_crystallised": false, "strongest_bragg_peak_of_the_cations": 0.22, "mean_atom_of_the_channel_faces": {"bonds_to_insulator_anions": 2.062, "bonds_to_insulator_cations": 0.0, "bonds_along_the_face": 0.0, "share_with_under_four_bonds": 0.0}, "largest_force_left_ev_angstrom": 0.46, "quench_ps": 13.8, "structure_from_learned_potential": {"lattice_angstrom": [[10.88, 0.0, 0.0], [0.0, 10.88, 0.0], [0.0, 0.0, 32.173]], "sites_fractional": [["Si", 0.0216, 0.0144, 0.4226], ["Si", 0.2353, 0.2269, 0.4254], ["Si", 0.9722, 0.4627, 0.4217], ["Si", 0.2652, 0.7593, 0.4238], ["Si", 0.4674, 0.9728, 0.4294], ["Si", 0.759, 0.2587, 0.4176], ["Si", 0.5148, 0.5231, 0.4254], ["Si", 0.7248, 0.7267, 0.4214], ["Si", 0.1276, 0.3691, 0.3824], ["Si", 0.3756, 0.1195, 0.3833], ["Si", 0.126, 0.8701, 0.3811], ["Si", 0.3769, 0.6258, 0.3808], ["Si", 0.6188, 0.3784, 0.3809], ["Si", 0.8779, 0.1205, 0.3796], ["Si", 0.6163, 0.8747, 0.3832], ["Si", 0.8725, 0.6188, 0.3813], ["Si", 0.0015, 0.2488, 0.3379], ["Si", 0.2498, 0.9987, 0.3388], ["Si", 0.9981, 0.7473, 0.3392], ["Si", 0.2493, 0.4994, 0.3397], ["Si", 0.4973, 0.2478, 0.3396], ["Si", 0.7465, 0.9965, 0.3395], ["Si", 0.4988, 0.7507, 0.3381], ["Si", 0.747, 0.4977, 0.3378], ["Si", 0.125, 0.125, 0.2959], ["Si", 0.375, 0.375, 0.2959], ["Si", 0.125, 0.625, 0.2959], ["Si", 0.375, 0.875, 0.2959], ["Si", 0.625, 0.125, 0.2959], ["Si", 0.875, 0.375, 0.2959], ["Si", 0.625, 0.625, 0.2959], ["Si", 0.875, 0.875, 0.2959], ["Si", 0.0, 0.0, 0.2536], ["Si", 0.25, 0.25, 0.2536], ["Si", 0.0, 0.5, 0.2536], ["Si", 0.25, 0.75, 0.2536], ["Si", 0.5, 0.0, 0.2536], ["Si", 0.75, 0.25, 0.2536], ["Si", 0.5, 0.5, 0.2536], ["Si", 0.75, 0.75, 0.2536], ["Si", 0.125, 0.375, 0.2113], ["Si", 0.375, 0.125, 0.2113], ["Si", 0.125, 0.875, 0.2113], ["Si", 0.375, 0.625, 0.2113], ["Si", 0.625, 0.375, 0.2113], ["Si", 0.875, 0.125, 0.2113], ["Si", 0.625, 0.875, 0.2113], ["Si", 0.875, 0.625, 0.2113], ["Si", 0.0, 0.25, 0.1691], ["Si", 0.25, 0.0, 0.1691], ["Si", 0.0, 0.75, 0.1691], ["Si", 0.25, 0.5, 0.1691], ["Si", 0.5, 0.25, 0.1691], ["Si", 0.75, 0.0, 0.1691], ["Si", 0.5, 0.75, 0.1691], ["Si", 0.75, 0.5, 0.1691], ["Si", 0.125, 0.125, 0.1268], ["Si", 0.375, 0.375, 0.1268], ["Si", 0.125, 0.625, 0.1268], ["Si", 0.375, 0.875, 0.1268], ["Si", 0.625, 0.125, 0.1268], ["Si", 0.875, 0.375, 0.1268], ["Si", 0.625, 0.625, 0.1268], ["Si", 0.875, 0.875, 0.1268], ["Si", 0.0013, 0.9976, 0.0836], ["Si", 0.2514, 0.2507, 0.0818], ["Si", 0.0016, 0.4987, 0.0831], ["Si", 0.2538, 0.748, 0.0839], ["Si", 0.4938, 0.0052, 0.0839], ["Si", 0.755, 0.2454, 0.0866], ["Si", 0.4963, 0.5027, 0.0838], ["Si", 0.7484, 0.7531, 0.0842], ["Si", 0.1252, 0.3739, 0.0379], ["Si", 0.3707, 0.1232, 0.0367], ["Si", 0.1348, 0.8777, 0.0418], ["Si", 0.3776, 0.6289, 0.0378], ["Si", 0.6252, 0.3678, 0.048], ["Si", 0.8789, 0.127, 0.0418], ["Si", 0.6197, 0.8797, 0.0433], ["Si", 0.8757, 0.63, 0.0423], ["Si", 0.0164, 0.2274, 0.9962], ["Si", 0.2471, 0.9909, 0.991], ["Si", 0.0262, 0.7369, 0.0023], ["Si", 0.2289, 0.5236, 0.9967], ["Si", 0.5278, 0.2337, 0.0016], ["Si", 0.7292, 0.0231, 0.0032], ["Si", 0.4785, 0.7861, 0.997], ["Si", 0.7654, 0.4734, 0.0087], ["O", 0.4551, 0.8363, 0.8707], ["O", 0.4468, 0.9378, 0.7183], ["O", 0.2093, 0.4852, 0.7612], ["La", 0.4169, 0.4881, 0.7638], ["O", 0.5273, 0.6463, 0.8083], ["La", 0.9902, 0.0055, 0.9291], ["O", 0.4834, 0.3118, 0.9613], ["O", 0.28, 0.4641, 0.6049], ["O", 0.1214, 0.1119, 0.9912], ["O", 0.6725, 0.2934, 0.8113], ["La", 0.712, 0.8859, 0.6024], ["O", 0.4717, 0.4348, 0.5508], ["O", 0.7783, 0.9593, 0.9598], ["O", 0.6089, 0.8646, 0.7789], ["O", 0.0476, 0.3344, 0.6908], ["La", 0.3397, 0.1082, 0.7488], ["O", 0.1356, 0.5375, 0.8438], ["O", 0.2782, 0.2568, 0.4725], ["O", 0.8915, 0.805, 0.6286], ["O", 0.8952, 0.6648, 0.8086], ["O", 0.408, 0.0086, 0.8104], ["O", 0.8171, 0.1277, 0.7801], ["O", 0.2349, 0.7231, 0.712], ["La", 0.5006, 0.505, 0.9242], ["O", 0.6248, 0.1236, 0.9839], ["O", 0.8026, 0.2554, 0.7033], ["O", 0.5067, 0.0201, 0.4755], ["Ta", 0.8146, 0.1814, 0.8376], ["La", 0.1315, 0.1266, 0.5154], ["Ta", 0.6026, 0.8339, 0.7193], ["La", 0.104, 0.6475, 0.9021], ["Ta", 0.4055, 0.3485, 0.5994], ["O", 0.6239, 0.6243, 0.4399], ["La", 0.7526, 0.9945, 0.495], ["O", 0.4081, 0.5015, 0.6951], ["La", 0.8727, 0.8633, 0.8233], ["O", 0.2712, 0.4815, 0.95], ["O", 0.4913, 0.7531, 0.6781], ["La", 0.6203, 0.6115, 0.5303], ["Ta", 0.9135, 0.4192, 0.7099], ["O", 0.9852, 0.9647, 0.4687], ["O", 0.7577, 0.0835, 0.6294], ["O", 0.7888, 0.7887, 0.4613], ["O", 0.849, 0.5906, 0.5229], ["O", 0.6965, 0.6871, 0.7191], ["La", 0.0788, 0.8414, 0.5923], ["La", 0.9082, 0.7447, 0.6963], ["La", 0.7763, 0.7175, 0.9385], ["La", 0.5998, 0.5462, 0.6645], ["O", 0.8243, 0.5008, 0.6674], ["La", 0.1991, 0.5139, 0.6763], ["O", 0.9657, 0.8882, 0.7492], ["O", 0.2102, 0.9804, 0.9395], ["O", 0.6961, 0.5193, 0.9655], ["La", 0.4335, 0.9061, 0.5407], ["O", 0.6882, 0.1439, 0.8759], ["O", 0.3586, 0.2165, 0.5634], ["La", 0.902, 0.5832, 0.599], ["O", 0.2266, 0.9909, 0.6922], ["O", 0.859, 0.366, 0.4356], ["O", 0.9807, 0.7961, 0.9577], ["La", 0.5833, 0.9655, 0.9149], ["O", 0.0664, 0.8404, 0.8677], ["O", 0.203, 0.1822, 0.867], ["La", 0.7392, 0.5276, 0.8134], ["O", 0.7144, 0.9259, 0.6922], ["O", 0.6359, 0.8382, 0.536], ["O", 0.2775, 0.8377, 0.6285], ["La", 0.2672, 0.0777, 0.6171], ["La", 0.2876, 0.5512, 0.5208], ["La", 0.1152, 0.6589, 0.7844], ["O", 0.3055, 0.7797, 0.8003], ["O", 0.378, 0.8907, 0.9833], ["La", 0.256, 0.9738, 0.8642], ["O", 0.0806, 0.1288, 0.5872], ["Ta", 0.8739, 0.4089, 0.5088], ["O", 0.9884, 0.2301, 0.9449], ["O", 0.0633, 0.6431, 0.6429], ["O", 0.9181, 0.5737, 0.9133], ["La", 0.8341, 0.3846, 0.9206], ["O", 0.9033, 0.3204, 0.8511], ["O", 0.6845, 0.6404, 0.6007], ["O", 0.6318, 0.4295, 0.7423], ["O", 0.5644, 0.1788, 0.7337], ["O", 0.8657, 0.3864, 0.7664], ["O", 0.1288, 0.1515, 0.7683], ["O", 0.6692, 0.1372, 0.5404], ["O", 0.3969, 0.3685, 0.883], ["Ta", 0.4672, 0.8101, 0.814], ["O", 0.4896, 0.9971, 0.6109], ["La", 0.9885, 0.7268, 0.4861], ["O", 0.742, 0.8367, 0.8812], ["La", 0.5342, 0.2561, 0.5035], ["O", 0.9973, 0.5664, 0.7252], ["O", 0.4129, 0.6954, 0.5333], ["La", 0.5821, 0.1437, 0.6559], ["O", 0.0783, 0.6846, 0.5482], ["O", 0.6704, 0.4909, 0.8808], ["O", 0.6918, 0.1842, 0.4539], ["O", 0.3638, 0.2369, 0.6475], ["O", 0.9211, 0.0606, 0.8585], ["La", 0.4836, 0.2175, 0.8446], ["La", 0.2811, 0.2481, 0.9302], ["O", 0.8994, 0.393, 0.5667], ["Ta", 0.3227, 0.8404, 0.6842], ["O", 0.2022, 0.6904, 0.4631], ["La", 0.1479, 0.3296, 0.8145], ["O", 0.5518, 0.7453, 0.9543], ["O", 0.5648, 0.3553, 0.6266], ["O", 0.0074, 0.4969, 0.4704], ["O", 0.1256, 0.1214, 0.4342], ["O", 0.3597, 0.2901, 0.7898], ["O", 0.8689, 0.3767, 0.9925], ["O", 0.3633, 0.8655, 0.4406], ["O", 0.4537, 0.4788, 0.4684], ["O", 0.4218, 0.0935, 0.9006], ["La", 0.9822, 0.0876, 0.7283], ["O", 0.2252, 0.9597, 0.5472], ["La", 0.8679, 0.1728, 0.5805], ["Ta", 0.6981, 0.2721, 0.7508], ["O", 0.7054, 0.4006, 0.5053], ["O", 0.9417, 0.2442, 0.5069], ["O", 0.8794, 0.9582, 0.5544], ["O", 0.1244, 0.6311, 0.9846]]}, "structure_after_r2scan": {"lattice_angstrom": [[10.88, 0.0, 0.0], [0.0, 10.88, 0.0], [0.0, 0.0, 32.173]], "sites_fractional": [["Si", 0.0274, 0.0201, 0.4235], ["Si", 0.243, 0.2262, 0.4233], ["Si", 0.9777, 0.4663, 0.421], ["Si", 0.2707, 0.7647, 0.4226], ["Si", 0.4739, 0.9757, 0.4274], ["Si", 0.7649, 0.264, 0.4174], ["Si", 0.517, 0.527, 0.4245], ["Si", 0.7281, 0.7296, 0.4212], ["Si", 0.1315, 0.3698, 0.3821], ["Si", 0.3799, 0.1193, 0.3813], ["Si", 0.1279, 0.8745, 0.3811], ["Si", 0.3787, 0.6279, 0.3801], ["Si", 0.6214, 0.3801, 0.381], ["Si", 0.8827, 0.1239, 0.38], ["Si", 0.6213, 0.8765, 0.3823], ["Si", 0.8761, 0.6212, 0.3811], ["Si", 0.0039, 0.2508, 0.3376], ["Si", 0.2511, 0.9998, 0.338], ["Si", 0.0004, 0.75, 0.339], ["Si", 0.2511, 0.5008, 0.3392], ["Si", 0.5003, 0.2502, 0.3389], ["Si", 0.7503, 0.9997, 0.3394], ["Si", 0.5011, 0.7525, 0.3376], ["Si", 0.7488, 0.4996, 0.3378], ["Si", 0.125, 0.125, 0.2959], ["Si", 0.375, 0.375, 0.2959], ["Si", 0.125, 0.625, 0.2959], ["Si", 0.375, 0.875, 0.2959], ["Si", 0.625, 0.125, 0.2959], ["Si", 0.875, 0.375, 0.2959], ["Si", 0.625, 0.625, 0.2959], ["Si", 0.875, 0.875, 0.2959], ["Si", 0.0, 0.0, 0.2536], ["Si", 0.25, 0.25, 0.2536], ["Si", 0.0, 0.5, 0.2536], ["Si", 0.25, 0.75, 0.2536], ["Si", 0.5, 0.0, 0.2536], ["Si", 0.75, 0.25, 0.2536], ["Si", 0.5, 0.5, 0.2536], ["Si", 0.75, 0.75, 0.2536], ["Si", 0.125, 0.375, 0.2113], ["Si", 0.375, 0.125, 0.2113], ["Si", 0.125, 0.875, 0.2113], ["Si", 0.375, 0.625, 0.2113], ["Si", 0.625, 0.375, 0.2113], ["Si", 0.875, 0.125, 0.2113], ["Si", 0.625, 0.875, 0.2113], ["Si", 0.875, 0.625, 0.2113], ["Si", 0.0, 0.25, 0.1691], ["Si", 0.25, 0.0, 0.1691], ["Si", 0.0, 0.75, 0.1691], ["Si", 0.25, 0.5, 0.1691], ["Si", 0.5, 0.25, 0.1691], ["Si", 0.75, 0.0, 0.1691], ["Si", 0.5, 0.75, 0.1691], ["Si", 0.75, 0.5, 0.1691], ["Si", 0.125, 0.125, 0.1268], ["Si", 0.375, 0.375, 0.1268], ["Si", 0.125, 0.625, 0.1268], ["Si", 0.375, 0.875, 0.1268], ["Si", 0.625, 0.125, 0.1268], ["Si", 0.875, 0.375, 0.1268], ["Si", 0.625, 0.625, 0.1268], ["Si", 0.875, 0.875, 0.1268], ["Si", 0.9994, 0.9986, 0.0842], ["Si", 0.2501, 0.2517, 0.082], ["Si", 0.9978, 0.5005, 0.0838], ["Si", 0.2514, 0.7498, 0.0838], ["Si", 0.4948, 0.0048, 0.0841], ["Si", 0.753, 0.2474, 0.0865], ["Si", 0.4945, 0.5039, 0.0842], ["Si", 0.7449, 0.7555, 0.0844], ["Si", 0.118, 0.3739, 0.0394], ["Si", 0.3715, 0.1228, 0.0379], ["Si", 0.1294, 0.8786, 0.0419], ["Si", 0.3748, 0.6289, 0.0382], ["Si", 0.6213, 0.3694, 0.048], ["Si", 0.8759, 0.1261, 0.0424], ["Si", 0.617, 0.8796, 0.0422], ["Si", 0.8691, 0.6305, 0.0433], ["Si", 0.0181, 0.2206, 0.9978], ["Si", 0.2456, 0.9934, 0.993], ["Si", 0.0181, 0.7354, 0.0037], ["Si", 0.2218, 0.523, 0.9994], ["Si", 0.5261, 0.2344, 0.0015], ["Si", 0.7281, 0.0236, 0.0027], ["Si", 0.4725, 0.7856, 0.9964], ["Si", 0.757, 0.4782, 0.0081], ["O", 0.4713, 0.85, 0.8638], ["O", 0.4285, 0.9028, 0.7397], ["O", 0.2368, 0.5038, 0.764], ["La", 0.4466, 0.4978, 0.7628], ["O", 0.5116, 0.683, 0.7939], ["La", 0.9821, 0.9882, 0.9208], ["O", 0.479, 0.3111, 0.9609], ["O", 0.2894, 0.49, 0.6036], ["O", 0.1385, 0.1268, 0.9983], ["O", 0.6868, 0.2879, 0.811], ["La", 0.7246, 0.8956, 0.6054], ["O", 0.478, 0.4547, 0.549], ["O", 0.7759, 0.9589, 0.9596], ["O", 0.6352, 0.8898, 0.7776], ["O", 0.059, 0.3352, 0.6908], ["La", 0.363, 0.1254, 0.7529], ["O", 0.1299, 0.545, 0.8447], ["O", 0.2989, 0.2611, 0.4686], ["O", 0.9116, 0.8161, 0.6293], ["O", 0.8971, 0.676, 0.8052], ["O", 0.4316, 0.0374, 0.8131], ["O", 0.8227, 0.1314, 0.7771], ["O", 0.2103, 0.74, 0.7119], ["La", 0.4805, 0.5053, 0.9258], ["O", 0.6267, 0.1282, 0.9839], ["O", 0.8114, 0.2637, 0.7011], ["O", 0.5156, 0.0262, 0.4729], ["Ta", 0.8265, 0.1832, 0.8363], ["La", 0.1599, 0.1603, 0.5175], ["Ta", 0.6015, 0.8507, 0.7188], ["La", 0.0852, 0.6406, 0.904], ["Ta", 0.4097, 0.3709, 0.5975], ["O", 0.6262, 0.6278, 0.4386], ["La", 0.7567, 0.0022, 0.4945], ["O", 0.4268, 0.5227, 0.6943], ["La", 0.8375, 0.8726, 0.8101], ["O", 0.2625, 0.48, 0.9528], ["O", 0.4825, 0.781, 0.6771], ["La", 0.6317, 0.6289, 0.5294], ["Ta", 0.9248, 0.4221, 0.7097], ["O", 0.9828, 0.9643, 0.4677], ["O", 0.7712, 0.0965, 0.627], ["O", 0.786, 0.7905, 0.4625], ["O", 0.8595, 0.6, 0.5218], ["O", 0.7158, 0.7245, 0.7085], ["La", 0.075, 0.8871, 0.5843], ["La", 0.9458, 0.7438, 0.6953], ["La", 0.7666, 0.7154, 0.9367], ["La", 0.6162, 0.5657, 0.6617], ["O", 0.8354, 0.5107, 0.6685], ["La", 0.2131, 0.5108, 0.6796], ["O", 0.9707, 0.9028, 0.7475], ["O", 0.2082, 0.997, 0.9421], ["O", 0.6839, 0.5201, 0.9649], ["La", 0.449, 0.9317, 0.5405], ["O", 0.7126, 0.1533, 0.8799], ["O", 0.3529, 0.2398, 0.5616], ["La", 0.921, 0.5979, 0.598], ["O", 0.2536, 0.0174, 0.6963], ["O", 0.8637, 0.3718, 0.4357], ["O", 0.9681, 0.7852, 0.9583], ["La", 0.588, 0.9695, 0.9114], ["O", 0.0858, 0.8406, 0.8797], ["O", 0.1884, 0.1759, 0.8716], ["La", 0.784, 0.5086, 0.8199], ["O", 0.6629, 0.9734, 0.6881], ["O", 0.6482, 0.8531, 0.5383], ["O", 0.2587, 0.863, 0.6332], ["La", 0.2814, 0.0946, 0.6207], ["La", 0.2955, 0.58, 0.5236], ["La", 0.1287, 0.671, 0.7867], ["O", 0.2867, 0.8237, 0.8062], ["O", 0.3678, 0.8865, 0.984], ["La", 0.2652, 0.9772, 0.8664], ["O", 0.0849, 0.1247, 0.589], ["Ta", 0.8821, 0.421, 0.5085], ["O", 0.9839, 0.2184, 0.9474], ["O", 0.0694, 0.6224, 0.6468], ["O", 0.8845, 0.5626, 0.9029], ["La", 0.8117, 0.3643, 0.9227], ["O", 0.9091, 0.3231, 0.8534], ["O", 0.6978, 0.6562, 0.5999], ["O", 0.6629, 0.4419, 0.7463], ["O", 0.5693, 0.2018, 0.7292], ["O", 0.8864, 0.3774, 0.7668], ["O", 0.1552, 0.1711, 0.7721], ["O", 0.6675, 0.1446, 0.5396], ["O", 0.3617, 0.3772, 0.8825], ["Ta", 0.4592, 0.8463, 0.8052], ["O", 0.488, 0.0228, 0.6105], ["La", 0.9952, 0.7335, 0.484], ["O", 0.7541, 0.845, 0.8809], ["La", 0.5391, 0.2723, 0.5017], ["O", 0.0112, 0.5626, 0.7288], ["O", 0.427, 0.7191, 0.5338], ["La", 0.5975, 0.1704, 0.6523], ["O", 0.0862, 0.7054, 0.5469], ["O", 0.6351, 0.4463, 0.8793], ["O", 0.6996, 0.1918, 0.4546], ["O", 0.3677, 0.2668, 0.6467], ["O", 0.927, 0.0483, 0.85], ["La", 0.5044, 0.2486, 0.8531], ["La", 0.2676, 0.239, 0.9332], ["O", 0.9073, 0.4051, 0.5669], ["Ta", 0.3153, 0.851, 0.6878], ["O", 0.2095, 0.6977, 0.4627], ["La", 0.186, 0.3432, 0.8217], ["O", 0.5404, 0.7445, 0.9525], ["O", 0.5718, 0.3793, 0.6234], ["O", 0.0156, 0.5038, 0.4692], ["O", 0.1336, 0.1238, 0.4369], ["O", 0.3876, 0.3044, 0.7949], ["O", 0.8616, 0.3838, 0.9917], ["O", 0.3695, 0.8699, 0.4388], ["O", 0.4569, 0.4852, 0.4678], ["O", 0.4282, 0.1023, 0.9026], ["La", 0.0085, 0.1059, 0.7321], ["O", 0.2409, 0.9844, 0.5434], ["La", 0.8785, 0.1852, 0.578], ["Ta", 0.7116, 0.2747, 0.7498], ["O", 0.714, 0.4096, 0.5054], ["O", 0.9596, 0.2586, 0.5076], ["O", 0.8866, 0.9671, 0.5548], ["O", 0.1164, 0.6288, 0.9867]]}, "definitions": "The barrier for holes is the channel's valence edge less the insulator's, and that for electrons is the insulator's conduction edge less the channel's. By our own rule, the glass's valence edge passes over one filled level for every 20 anions, which in oxides usually puts it 0.2 to 0.7 eV under the highest, and with nitrogen can put it further. Its conduction edge passes over up to as many empty levels that are spread over fewer than ten atoms.", "run_times": ["r²SCAN and HSE06 on the channel's crystal in our DFT code (8 atoms): 26 s on 16 vCPUs (Intel Xeon).", "melt, quench and vibrations of the glass with PET-MAD, 6 runs (92 atoms): 777 to 932 s each on 4 vCPUs (Intel Xeon).", "r²SCAN relaxation of the glass in our DFT code, 6 runs (92 atoms): 192 to 1,017 s each on 16 vCPUs (AMD EPYC, Intel Xeon).", "levels of the glass in our DFT code, once with HSE06 and twice with dielectric-dependent PBE0, 6 runs (92 atoms): 218 to 322 s each on 16 vCPUs (AMD EPYC).", "melt and quench of the insulator on the channel with PET-MAD, 10 runs (212 atoms): 1,022 to 1,381 s each on 16 vCPUs (AMD EPYC).", "r²SCAN relaxation of the stack in our DFT code, 10 runs (212 atoms): 130 to 277 s each on 16 vCPUs (AMD EPYC, Intel Xeon)."]}